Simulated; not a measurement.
{"formula": "Sr6Pd3Pt", "space_group": "P2_1/m", "property": "electric field gradients and quadrupole couplings", "method": {"name": "r²SCAN", "program": "our DFT code", "known_error": "These runs use's own PAW data, which differ from the ground state's."}, "notes": ["The gradients are for atoms at rest. Vzz is the tensor's principal value of largest size. A coupling is the size of eQVzz/h, for the isotope's tabulated quadrupole moment Q (Stone, IAEA, INDC(NDS)-0833, 2021). A site's number counts its element's sites in the structure's order.", "Spin–orbit coupling is left out, which can move the gradients at and beside Pt. In our tests it moved some heavy elements' by next to nothing, and Bi's in Bi₂Se₃ by over half.", "We haven't compared a gradient at Pt with measurement, so the known error doesn't cover it."], "caution": "Some of these results are doubtful; see the notes after them.", "structure": {"cell": {"a": 11.103, "b": 4.283, "c": 14.756, "beta": 110.23}, "sites": [["Sr", "2e", -0.0057, 0.25, 0.3846], ["Sr", "2e", 0.0636, 0.25, 0.908], ["Sr", "2e", 0.3787, 0.25, 0.5939], ["Sr", "2e", 0.6467, 0.25, 0.1781], ["Sr", "2e", 0.6584, 0.25, 0.8982], ["Sr", "2e", 0.7387, 0.25, 0.6792], ["Pd", "2e", 0.1583, 0.25, 0.1518], ["Pd", "2e", 0.4126, 0.25, 0.9742], ["Pd", "2e", 0.8209, 0.25, 0.5034], ["Pt", "2e", 0.4279, 0.25, 0.2663]], "relaxed_in": "r²SCAN", "starting_structure": "a calculated one from the Alexandria database"}, "values": {"sites": {"Sr1": {"Vzz_1e21_V_per_m2": 1.42, "asymmetry": 0.47, "isotope": "87Sr", "quadrupole_coupling_size_MHz": 10.5, "highest_NQR_line_MHz": 1.71}, "Sr2": {"Vzz_1e21_V_per_m2": -2.93, "asymmetry": 0.07, "isotope": "87Sr", "quadrupole_coupling_size_MHz": 21.6, "highest_NQR_line_MHz": 3.6}, "Sr3": {"Vzz_1e21_V_per_m2": 7.11, "asymmetry": 0.04, "isotope": "87Sr", "quadrupole_coupling_size_MHz": 52.4, "highest_NQR_line_MHz": 8.73}, "Sr4": {"Vzz_1e21_V_per_m2": -3.52, "asymmetry": 0.35, "isotope": "87Sr", "quadrupole_coupling_size_MHz": 25.9, "highest_NQR_line_MHz": 4.28}, "Sr5": {"Vzz_1e21_V_per_m2": 6.75, "asymmetry": 0.2, "isotope": "87Sr", "quadrupole_coupling_size_MHz": 49.8, "highest_NQR_line_MHz": 8.27}, "Sr6": {"Vzz_1e21_V_per_m2": 4.92, "asymmetry": 0.33, "isotope": "87Sr", "quadrupole_coupling_size_MHz": 36.3, "highest_NQR_line_MHz": 5.99}, "Pd1": {"Vzz_1e21_V_per_m2": 5.43, "asymmetry": 0.98, "isotope": "105Pd", "quadrupole_coupling_size_MHz": 86.6, "highest_NQR_line_MHz": 23.0}, "Pd2": {"Vzz_1e21_V_per_m2": 8.63, "asymmetry": 0.17, "isotope": "105Pd", "quadrupole_coupling_size_MHz": 138, "highest_NQR_line_MHz": 41.1}, "Pd3": {"Vzz_1e21_V_per_m2": 1.82, "asymmetry": 0.34, "isotope": "105Pd", "quadrupole_coupling_size_MHz": 29.1, "highest_NQR_line_MHz": 8.54}, "Pt": {"Vzz_1e21_V_per_m2": -16.4, "asymmetry": 0.33, "Vzz_axis": "towards a neighbouring Pd"}}}, "ground_state": {"method": "r²SCAN", "program": "our DFT code", "energy_above_hull_meV_per_atom": 70, "magnetic_order": "none"}, "notes_on_the_results": {"notes": ["By Löwdin's projections in our DFT code, Pt's d orbitals hold 9.23 electrons, and dxy + dx²−y² − (dxz + dyz)/2 − dz² is +0.01, with z along the axis of Vzz. These counts move charge from anions to cations, so they compare only between sites with like neighbours, and to about 0.03 electron. A positive imbalance makes Vzz more positive, but uneven p orbitals, which aren't counted, often outweigh it.", "The gradient at Pd1, Pd2, Pd3 and Pt is what is left of large parts that cancel. In our repeats of gradients over 0.3 × 10²¹ V/m² that passed our other checks, our DFT code's and VASP's sizes differed by over a quarter at 3 of 36 sites of Pd.", "At Sr1, Sr2, Sr3, Sr4, Sr5, Sr6, Pd1, Pd2 and Pd3, a coarser mesh of k-points may change the gradient by up to a quarter, or by 0.04 × 10²¹ V/m² where it is small.", "Where the asymmetry is near 1, Vzz's sign and axis say little."]}, "run_times": {"this_property": ["Our DFT code, r²SCAN single point with electric field gradients (20 atoms, 300 k-points): 2.2 min on 16 vCPUs (Intel Xeon).", "Our DFT code, r²SCAN single point with electric field gradients on a coarser k-mesh as a check (20 atoms, 144 k-points): 4.3 min on 4 vCPUs (Intel Xeon).", "Our DFT code, r²SCAN single point (20 atoms, 144 k-points): 90 s on 16 vCPUs (Intel Xeon).", "Together these used 77 vCPU-minutes."]}}